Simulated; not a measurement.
{"step": "SiH2N(C(CH3)(NCH3))(CH3)* → SiHN(C(CH3)(NCH3))(CH3)* + H*", "face": "Rh(111)", "about": "Part of a network of reactions for the thermal atomic layer deposition of Rh on itself. The slab was cut from the crystal at rev-vdW-DF2's lattice (a = 3.811 Å), and is 6.6 Å thick, with its lowest 50% of atoms held. In rev-vdW-DF2's tests of this slab with Cl, CO and an adatom, a finer k-mesh than the energies' moved an energy of adsorption by up to 0.01 eV (0.6%), a wider cell (where the site was the same) by 0.04 eV (2.1%), and more held layers by 0.06 eV (3.0%), where the percentages are of those energies' mean size. The clean slab has no moment in rev-vdW-DF2, but r²SCAN+rVV10 has a magnetic state that is 3 meV an atom lower, which isn't used.", "method": "Plane-wave PAW DFT in our DFT code. rev-vdW-DF2 made the structures and vibrations, from starts that learned potentials proposed, and r²SCAN+rVV10, optB88-vdW and RPBE are single points on those structures. optB88-vdW is close kin to rev-vdW-DF2, so their agreement shows little, and RPBE has no dispersion, so it binds large fragments too weakly. A star marks what is adsorbed. Each fragment is alone in its cell on a clean face, where a film that grows is crowded and rough. Energies are electronic, with no zero-point energy unless they say so. The slab is Rh64, with its lowest 32 atoms held, in a cell of 1.01 nm² by 25 Å, with a dipole correction. Its k-mesh is 2×2 shifted for structures and 3×3 shifted for energies, which are extrapolated from a Gaussian smearing of 0.2 eV. Each energy had a search for lower electronic states. rev-vdW-DF2's also tested for a magnet, and the other methods have spin only where it found one. Wavenumbers are with the slab held still, so by the reduced mass the stretch of a bond to one of its atoms is too low, by up to about half where that atom is much the lighter. Reactants and products are each at their lowest found, and apart, from runs that aren't among those timed here. Atoms count as bonded within 1.22 times the sum of their covalent radii plus 0.1 Å, and hollows of different stacking aren't told apart.", "search": "The learned potential PET-MAD began 18 scans and 40 guesses with the bonds half made, and refined the lowest, which it also tried at 24 other places. Another learned potential climbed from 32 copies of the lowest tops. DFT tried 2 of the lowest paths, and a lower one may exist. Moves between sites and conformers are taken to be faster than the step. One calculator jumped between all these structures, which is the likely cause of any warning on its trajectory's energy.", "known_errors": ["Against 15 barriers of small molecules on Ru, Rh, Ir and NiAl, derived from measurements (three are those of functionals that match molecular beams, one of them RPBE), the mean absolute error was 0.41 eV (46% of the mean size) in rev-vdW-DF2, 0.50 (55%) in r²SCAN+rVV10, 0.35 (39%) in optB88-vdW and 0.16 (18%) in RPBE. On average rev-vdW-DF2 put the 7 from the gas 0.56 eV (77%) too low, the 5 splittings on the surface 0.29 eV (31%) too low and the 3 recombinations 0.28 eV (22%) too high. In rev-vdW-DF2, 29 differences between them of over 0.2 eV (0.87 on average) were 58% off, and 86% had the right sign. So rev-vdW-DF2 missed our pass mark (0.2 eV and 25%, with differences under 50% off and 85% right in sign). RPBE met it. Trends between faces are barely tested. No measured case had a halogen, a precursor or a large ligand, or was on Mo or a silicide.", "A random 162 steps were searched again on PET-MAD alone, about three times as hard and from another seed. In rev-vdW-DF2 its top was over 0.1 eV lower (about 14% of a typical barrier) in 24, and that much higher in 11. Only 10 of the lower ones were converged saddles that lead to the products, and those were at most 0.5 eV lower.", "As a test of the program alone, VASP made r²SCAN+rVV10 single points on the same structures for 1099 steps of smaller fragments without spin. Its barriers differed from our DFT code's by a mean 0.004 eV (0.6% of their mean size), and by at most 0.03."], "outcome": "In DFT a rough band between a minimum of the reactants and one of the products showed no saddle above both, so the top is the highest minimum on it.", "rates": {"about": "By transition-state theory, at kT/h over the highest in free energy of the top and the two sides, with no tunnelling, diffusion or count of equivalent paths. Where two fragments meet, a constant is per site, and is to be multiplied by both coverages. The adsorbate's atoms vibrate harmonically on a rigid slab, with imaginary modes and those under 50 cm⁻¹ raised to that, which understates the entropy of what is loosely bound.", "°C": [200, 300, 400], "backward": {"rev-vdW-DF2_zero_point_change_to_the_top_eV": -0.05, "rev-vdW-DF2_prefactor_over_the_top_at_300_°C_per_s": "1.1e+13", "log10_rate_constant_per_s": {"rev-vdW-DF2": [11.4, 11.8, 12.1], "r²SCAN+rVV10": [11.7, 12.1, 12.3], "optB88-vdW": [10.7, 11.2, 11.6], "RPBE": [8.1, 9.1, 9.8], "range": [3.6, 3.0, 2.5], "range_without_RPBE": [1.0, 0.9, 0.7]}}}, "in_rev-vdW-DF2": {"apart": {"SiHN(C(CH3)(NCH3))(CH3)*": "N to 1 Rh (×2); Si to 3 Rh", "H*": "H to 3 Rh"}, "along_the_path": {"before": {"eV_against_the_top_on_the_structures_mesh": 0.0, "parting_Si16–H18_Å": 2.02, "bonded": "N to 2 Rh; C to 1 Rh; N to 1 Rh; Si to 3 Rh; H to 1 Rh"}, "top": {"eV_against_the_top_on_the_structures_mesh": 0.0, "parting_Si16–H18_Å": 2.02, "bonded": "N to 2 Rh; C to 1 Rh; N to 1 Rh; Si to 3 Rh; H to 1 Rh"}, "after": {"eV_against_the_top_on_the_structures_mesh": -0.2, "parting_Si16–H18_Å": 3.08, "bonded": "N to 2 Rh; C to 1 Rh; N to 1 Rh; Si to 3 Rh; H to 3 Rh"}}, "at_the_top": {"bonds_to_the_slab_Å": {"N5–Rh(s)": [2.06, 2.2], "C6–Rh(s)": [2.07], "N11–Rh(s)": [2.15], "Si16–Rh(s)": [2.28, 2.39, 2.42], "H18–Rh(s)": [1.61]}, "own_bonds_Å": {"C1–N5": 1.48, "N5–C6": 1.46, "C6–C7": 1.52, "C6–N11": 1.5, "N11–C12": 1.48, "N11–Si16": 1.87, "Si16–H17": 1.5}, "bader_charge_e": 0.31, "bader_charges_e": {"C1": 0.3, "N5": -0.91, "C6": 0.5, "C7": 0.02, "N11": -1.23, "C12": 0.29, "Si16": 1.95}, "work_function_eV": {"clean": 5.43, "with_it": 4.19}, "d_band_centre_of_the_bonded_atoms_when_clean_eV": -1.77, "largest_move_of_a_slab_atom_Å": 0.16, "wavenumbers_cm-1": "72i 116 121 141 165 204 228 248 262 262 277 285 298 326 336 352 380 430 503 549 580 691 709 764 813 985 1000 1030 1056 1065 1084 1091 1140 1155 1342 1375 1383 1403 1411 1416 1425 1428 1447 1861 2080 2898 2907 2911 2976 2983 2984 2988 3003 3022", "structure_Å": "C1 0.00 0.00 2.85; H2 0.41 0.75 3.54; H3 0.82 -0.63 2.48; H4 -0.71 -0.64 3.40; N5 -0.66 0.64 1.70; C6 -1.77 1.56 1.95; C7 -2.73 1.12 3.05; H8 -3.65 1.71 3.01; H9 -3.00 0.06 2.92; H10 -2.27 1.24 4.05; N11 -1.36 2.99 2.09; C12 -0.28 3.27 3.06; H13 -0.12 4.35 3.12; H14 -0.55 2.89 4.06; H15 0.67 2.81 2.73; Si16 -2.55 4.40 1.80; H17 -2.77 4.90 3.20; H18 -4.35 3.47 1.65; Rh(s) -1.11 -0.84 0.14; Rh(s) 0.32 1.36 0.03; Rh(s) -2.51 1.41 0.02; Rh(s) -1.01 3.67 0.08; Rh(s) -3.91 3.71 0.11; Rh(s) -2.44 6.07 0.10"}}, "notes": ["SiH2N(C(CH3)(NCH3))(CH3)* has no energy, as it relaxed to SiHN(C(CH3)(NCH3))(CH3)* + H*."], "run_times": ["a search for a fragment's poses with the learned potential PET-MAD (82 atoms): 803 s on 16 vCPUs (AMD EPYC).", "a search for a step's saddles with the learned potential PET-MAD (82 atoms): 941 s on 16 vCPUs (AMD EPYC).", "rev-vdW-DF2 search for a saddle and its ends in our DFT code, with the learned potential PET-MAD choosing the steps, 2 runs (82 atoms): 124 to 1,728 s each on 16 vCPUs (AMD EPYC, Intel Xeon).", "rev-vdW-DF2 relaxation of a slab in our DFT code (64 atoms): 27 s on 16 vCPUs (AMD EPYC).", "rev-vdW-DF2 single point on a slab in our DFT code, with a search for lower electronic states, 3 runs (64 to 82 atoms): 18 to 354 s each on 16 vCPUs (AMD EPYC).", "r²SCAN+rVV10 single point on a slab in our DFT code, with a search for lower electronic states, 2 runs (64 to 82 atoms): 101 to 219 s each on 16 vCPUs (AMD EPYC).", "optB88-vdW single point on a slab in our DFT code, with a search for lower electronic states, 2 runs (64 to 82 atoms): 40 to 67 s each on 16 vCPUs (AMD EPYC).", "RPBE single point on a slab in our DFT code, with a search for lower electronic states, 2 runs (64 to 82 atoms): 29 to 39 s each on 16 vCPUs (AMD EPYC).", "searches for saddles and their ends with a learned potential, and not DFT (82 atoms): 19 s on one shared H100.", "rev-vdW-DF2 force constants of an adsorbate by finite differences in our DFT code, 3 runs (82 atoms): 592 to 642 s each on 16 vCPUs (AMD EPYC)."]}